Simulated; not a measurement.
{"material": "amorphous Al₆₁B₃₉ oxide", "nominal_atomic_percent": {"Al": 24.4, "B": 15.6, "O": 60.0}, "how_its_cells_were_made": "The learned potential PET-MAD-S 1.6 cooled 6 melts of about 100 atoms (starting temperature 3300 to 3700 K) at 90 to 100 K/ps, with its pressure corrected to DFT's, to 45% of their starting temperature, and then to 300 K in a few ps. VASP, in r²SCAN+rVV10 without spin, then relaxed each glass's atoms and volume at 0 K. Springs kept the hot anions from pairing. So fast a quench leaves more disorder than a real glass has, and the composition may really crystallise or unmix.", "cell": "Number 2 of 6. One cell's values scatter about the glass's.", "atoms_in_the_cell": {"Al": 25, "B": 15, "O": 60}, "structure": {"method": "A learned potential's quench, last relaxed in r²SCAN+rVV10 by our DFT code.", "cubic_cell_side_angstrom": 10.41, "positions_angstrom": {"Al": [[10.29, 4.83, 5.5], [5.35, 9.48, 1.17], [7.79, 1.09, 2.14], [9.47, 3.84, 2.55], [10.34, 10.0, 3.05], [9.18, 9.46, 0.29], [1.93, 8.27, 4.65], [7.98, 0.58, 7.38], [3.19, 4.4, 9.66], [3.72, 0.45, 3.69], [5.13, 5.82, 8.03], [10.37, 4.66, 8.74], [3.89, 1.48, 10.14], [2.41, 4.68, 6.8], [7.3, 3.6, 6.77], [3.36, 2.9, 2.41], [6.26, 7.08, 5.76], [5.8, 1.99, 4.37], [8.93, 1.93, 4.78], [9.02, 6.55, 10.24], [3.3, 9.76, 8.98], [6.58, 0.33, 9.6], [3.25, 7.57, 7.34], [5.22, 9.97, 6.49], [1.55, 1.13, 4.93]], "B": [[5.95, 5.25, 3.56], [3.12, 7.26, 10.36], [7.84, 9.02, 5.5], [5.29, 4.07, 5.66], [0.61, 4.44, 0.6], [7.37, 5.5, 1.75], [5.9, 3.26, 9.21], [2.95, 4.47, 4.45], [9.64, 7.62, 4.49], [8.39, 2.64, 8.95], [2.62, 2.05, 7.6], [6.27, 7.02, 0.1], [8.45, 6.02, 7.27], [3.36, 8.36, 2.32], [1.28, 0.01, 0.63]], "O": [[10.29, 0.86, 4.36], [3.29, 5.73, 7.94], [8.91, 10.12, 2.04], [3.86, 4.32, 5.58], [7.38, 6.1, 0.45], [5.61, 2.05, 9.71], [1.28, 10.21, 1.99], [7.63, 6.97, 6.88], [8.32, 2.1, 6.44], [8.6, 9.86, 6.23], [6.01, 7.91, 1.06], [4.2, 9.52, 2.56], [0.7, 3.97, 1.84], [4.9, 7.15, 6.82], [1.72, 4.61, 5.03], [2.55, 0.24, 0.07], [2.79, 3.35, 7.97], [3.35, 4.44, 3.2], [5.03, 4.29, 9.14], [9.57, 3.14, 8.8], [6.14, 5.16, 2.2], [7.44, 1.43, 3.92], [9.15, 6.08, 8.48], [5.97, 4.92, 6.64], [5.75, 6.85, 9.3], [9.62, 3.54, 4.37], [4.82, 10.14, 9.96], [3.41, 2.95, 0.6], [0.22, 8.51, 4.02], [8.62, 2.55, 1.81], [9.97, 6.4, 4.84], [8.12, 1.32, 9.04], [2.86, 7.99, 9.15], [7.2, 3.48, 8.65], [3.78, 9.35, 7.31], [8.36, 8.16, 4.56], [6.5, 0.42, 1.17], [5.96, 6.41, 4.21], [3.33, 8.16, 0.98], [4.88, 0.56, 5.06], [5.79, 2.75, 6.06], [8.51, 5.3, 2.41], [2.38, 10.0, 4.65], [9.75, 7.86, 0.53], [1.4, 4.28, 9.87], [3.28, 1.16, 8.43], [6.29, 0.27, 7.69], [0.67, 4.82, 7.15], [2.46, 1.84, 3.58], [9.88, 5.07, 0.13], [5.86, 4.06, 4.28], [6.45, 8.9, 5.61], [2.06, 7.42, 6.12], [0.21, 10.38, 10.23], [1.87, 1.74, 6.51], [8.61, 4.81, 6.54], [4.77, 1.85, 2.91], [3.26, 5.96, 0.12], [2.81, 7.66, 3.29], [7.77, 9.42, 9.68]]}}, "density": {"method": "The volume that VASP's r²SCAN+rVV10 gave after the learned potential's quench.", "known_error": "It was 4% from the measured density (root mean square) in 45 oxide glasses and dense films.", "g_per_cm3": 2.64}, "thermal_conductivity": {"method": "Calculated by the harmonic theory of Allen and Feldman, in r²SCAN+rVV10 without spin, by our plane-wave PAW DFT code. That relaxed the cell's atoms again at its volume, to 0.003 eV/Å, and found its force constants by perturbation theory, at 500 eV and Γ. They were interpolated to 4×4×4 wavevectors, with the long-ranged forces of the Born charges. A mode's diffusivity sums its couplings to the others by the heat flux, and we gave that sum's delta function a Gaussian's standard deviation of 1.7 meV, which is four spacings of the lower half of the modes. The modes have Bose–Einstein statistics, and the structure is frozen at every temperature. Anharmonicity, the long free paths of sound waves, any electrons' heat and a film's interfaces are left out.", "known_error": "It usually reads low, and it failed its check on films. For about 55 bulk oxide glasses at room temperature, it gave a median 0.8 of the measured value, and 0.65 to 1.1 for eight in ten. About a quarter of those were measured as diffusivities, which we multiplied by our own heat capacities. For 19 oxide and nitride films the median was 0.8 too, but that range was 0.5 to 1.6, and it predicted the changes between one laboratory's films no better than assuming none. In–Zn and In–Ga–Zn oxides read 0.45 to 0.75, and no oxide of Hf or Zr could be checked. Other temperatures are nearly unchecked, and the cold values can be much lower still, as Si₃N₄'s was at 100 K.", "at_300_k_w_per_m_k": 1.02, "along_x_y_and_z_at_300_k_w_per_m_k": [1.03, 0.969, 1.05], "by_temperature_w_per_m_k": {"100 K": 0.437, "150 K": 0.65, "200 K": 0.81, "250 K": 0.929, "300 K": 1.02, "400 K": 1.14, "500 K": 1.21, "600 K": 1.25}}, "dielectric_response": {"method": "Perturbation theory in r²SCAN+rVV10 by our DFT code, on a shifted 2×2×2 mesh, with the ions' part from the harmonic modes at Γ. One soft mode can dominate that part in a cell.", "known_error": "These weren't themselves checked against measurements. In 356 oxide cells both constants were a median 2% above those of a method in VASP, whose static constant erred by about 25% against measured oxides. That one was 1.6 to 1.8 times too high for five of nine films with much La or Zr, and only 0.4 to 0.6 of the four highest measured constants, those of Nb₂O₅, SrTa₂O₆, LaLuO₃ and a bismuth borate.", "electronic_dielectric_constant": 2.54, "static_dielectric_constant": 7.13, "mean_born_charges_e": {"Al": 2.76, "B": 2.18, "O": -1.69}}, "run_times": ["r²SCAN+rVV10 relaxation, perturbation theory with a field and Allen–Feldman sums in our DFT code (100 atoms): 337 s on 16 vCPUs (AMD EPYC)."]}